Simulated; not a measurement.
{"material": "AuGa on Ga₂AsP(110)", "family": "metallic compounds on III–V and II–VI semiconductors", "design": {"semiconductor": "Ga2AsP", "face": "(110)", "contact": "AuGa"}, "name": "AuGa on Ga₂AsP(110)", "semiconductor": "Ga2AsP", "semiconductor_face": "(110)", "contact": "AuGa", "contact_structure": "relaxed from COD 9008926", "contact_space_group": "Pnma", "spin": "none, so any magnetic order is left out", "terminating_element": null, "segregated_element": null, "method": "Periodic cells of alternating semiconductor and contact, each with two interfaces and its own orientation of the contact, which takes the strain. The learned potential PET-MAD chose each cell's endings and arrangement. Our DFT code then relaxed all but the semiconductor's middle in r²SCAN (PAW, 480 eV). A barrier joins r²SCAN's Fermi level to the bulk's HSE06 band edges through the electrostatic potential in that middle, with spin–orbit coupling in the valence edge. It and the interface energy are means of the cell's two interfaces. The interface energy is against the bulk semiconductor and the strained contact, whose strain energy is the learned potential's, at the chemical potentials given, which are in the middle of any range that is left free, and against the pure element for any added atoms. That with no reservoir has each cell at the potentials that favour it least, of those that the two crystals allow with the difference between the two mixed elements held as given. A relaxation has settled once its forces are under 0.12 eV/Å and the next step promises under 0.03 eV, or once they are under 0.35 eV/Å and two steps have gained under 0.03 eV.", "check_against_measurements": {"summary": "This method failed its comparison with measurements on such contacts. Against 47 published barriers of cleanly laid contacts on III–V crystals, nearly all pure metals and two on an antimony-covered face, it was 0.30 eV off (root mean square), and 0.19 eV too low on average. The difference between two contacts on one crystal was 0.22 eV off, which is worse than the 0.17 eV of predicting none, though the difference between two semiconductors under one metal did beat that. These compounds, the ordered alloys and interface energies are unchecked. So these values are this method's, and aren't known to be a real contact's.", "properties": {}}, "notes": ["arsenic's chemical potential is against its layers as r²SCAN relaxed them, which lie much further apart than in grey arsenic", "every interface is clean and at 0 K; the search lets the outer 3 to 4 Å of each crystal mix, which for a reactive metal can take up most or all of the contact, as that may be only 11 Å thick", "the search is short and can miss the lowest arrangement, and the barriers have no image lowering or band bending", "the k-mesh is shifted to leave out the zone's centre, so states at a band's very edge aren't sampled; a negative barrier means that the Fermi level lies in the band, and its size is rough", "VASP supplied the band edges' small steps from the k-mesh to the true extrema, and the spin–orbit shift", "the two mixed elements' chemical potentials differ as the energies of formation of GaAs and GaP do, or as nearly as the contact allows", "Ga₂AsP is an ordered crystal, which stands for the alloy with equal parts"], "electron_barrier_eV": 1.25, "hole_barrier_eV": 0.56, "hse06_band_gap_eV": 1.81, "interface_energy_J_per_m2": 0.8, "interface_energy_with_no_reservoir_J_per_m2": 0.86, "values_are": "means over the cells", "cells_without_a_result": 0, "barrier_standard_error_eV": 0.08, "barrier_standard_error_is": "from the 0.14 eV by which such a contact's cells usually scatter", "chemical_potentials_against_the_elements_eV": {"Ga": -0.22, "As": -0.67, "P": -0.81, "Au": -0.22}, "cells": [{"contact_face": "(100)", "contact_strains_percent": [1.7, -6.1], "area_angstrom2": 109.3, "formula": "As35Au40Ga108P30", "electron_barrier_eV": 1.19, "hole_barrier_eV": 0.62, "interface_energy_J_per_m2": 0.74, "rough_electron_barriers_at_the_semiconductors_upper_and_lower_faces_from_the_field_in_its_middle_eV": [1.27, 1.11], "k_mesh": [4, 2, 1], "largest_force_eV_per_angstrom": 0.06, "relaxation_settled": true, "thickest_mixed_layer_angstrom": 0.0, "contact_atoms": 83, "contact_atoms_over_3.6_angstrom_from_the_semiconductors": 60, "structure_from_the_learned_potential": {"lattice_angstrom": [[-7.861, 5.561, 0.0], [-3.93, -11.122, 0.0], [2.857, -2.179, 40.02]], "species": ["Ga", "Ga", "Ga", "Ga", "Ga", "Au", "Au", "Au", "Au", "Au", "Au", "Au", "Au", "Au", "Ga", "Au", "Ga", "Ga", "Ga", "Ga", "Ga", "Ga", "Ga", "Ga", "As", "Ga", "Ga", "As", "Ga", "As", "Ga", "Ga", "As", "As", "P", "P", "P", "Ga", "P", "P", "Ga", "Ga", "Ga", "Ga", "Ga", "Ga", "Ga", "Ga", "Ga", "As", "As", "As", "As", "As", "Ga", "P", "Ga", "P", "Ga", "P", "Ga", "P", "Ga", "P", "As", "Ga", "As", "Ga", "As", "Ga", "As", "Ga", "As", "Ga", "Ga", "P", "Ga", "P", "Ga", "P", "Ga", "P", "Ga", "P", "As", "Ga", "As", "Ga", "As", "Ga", "As", "Ga", "As", "Ga", "Ga", "P", "Ga", "P", "Ga", "P", "Ga", "P", "Ga", "P", "As", "Ga", "As", "Ga", "As", "Ga", "As", "Ga", "As", "Ga", "Ga", "P", "Ga", "P", "Ga", "P", "Ga", "P", "Ga", "P", "As", "As", "As", "As", "As", "Ga", "Ga", "Ga", "Ga", "Ga", "Ga", "Ga", "Ga", "Ga", "Ga", "P", "P", "P", "P", "P", "As", "As", "As", "As", "Ga", "As", "Ga", "Ga", "Ga", "Ga", "Ga", "Ga", "Ga", "Ga", "Au", "Au", "Au", "Ga", "Au", "Au", "Au", "Ga", "Au", "Au", "Au", "Au", "Ga", "Ga", "Ga", "Ga", "Ga", "Ga", "Ga", "Ga", "Au", "Au", "Au", "Au", "Au", "Au", "Au", "Au", "Au", "Au", "Ga", "Ga", "Ga", "Ga", "Ga", "Ga", "Ga", "Ga", "Ga", "Ga", "Au", "Au", "Au", "Au", "Au", "Au", "Au", "Au", "Au", "Au", "Ga", "Ga", "Ga", "Ga", "Ga"], "cartesian_positions_angstrom": [[-10.073, -3.554, -16.872], [-4.181, 0.668, -16.989], [-2.697, -5.705, -16.303], [-9.318, -6.961, -16.234], [-3.228, -2.883, -16.552], [-5.713, -2.624, -15.89], [-4.412, -9.491, -15.549], [-8.635, -1.746, -15.808], [-7.237, -8.417, -15.701], [-8.082, -4.624, -15.534], [-7.416, 2.907, -15.261], [-6.406, 0.176, -15.643], [-4.971, -6.622, -15.575], [-2.018, -0.906, -15.438], [-4.354, -0.887, -14.29], [-2.054, -3.75, -14.232], [-5.235, 1.815, -14.056], [-9.996, -3.896, -14.025], [-7.599, 5.128, -14.082], [-3.922, -5.36, -13.609], [-7.18, -6.456, -14.052], [-6.13, -4.026, -13.868], [-2.453, 1.15, -13.764], [-8.317, -0.092, -13.912], [-3.972, -1.42, -11.87], [-1.953, -2.84, -11.856], [-5.847, 2.745, -11.817], [-3.95, -6.997, -11.784], [-5.931, -2.842, -11.704], [-7.834, 4.195, -11.813], [-9.813, -2.814, -11.805], [-5.901, -8.543, -11.732], [-7.881, -1.323, -11.813], [-7.775, -6.967, -11.758], [-1.983, -4.163, -9.864], [-5.893, 1.409, -9.847], [-9.808, -4.156, -9.838], [-3.953, 0.047, -9.873], [-5.883, -4.161, -9.761], [-1.948, 1.334, -9.749], [-3.934, -5.538, -9.824], [-7.871, 0.084, -9.836], [-7.825, 5.599, -9.818], [-7.832, -5.47, -9.824], [-1.97, -2.828, -7.883], [-5.881, 2.725, -7.857], [-9.814, -2.82, -7.858], [-5.891, -8.392, -7.831], [-5.894, -2.81, -7.818], [-3.93, -1.387, -7.892], [-3.926, -6.957, -7.851], [-7.858, -1.371, -7.875], [-7.856, -6.954, -7.881], [-7.848, 4.15, -7.868], [-7.863, -5.52, -5.9], [-5.889, 1.383, -5.895], [-7.863, 0.051, -5.894], [-9.824, -4.173, -5.9], [-3.925, -5.513, -5.891], [-1.962, 1.382, -5.883], [-3.926, 0.04, -5.904], [-5.896, -4.176, -5.882], [-3.926, -11.084, -5.9], [-1.966, -4.165, -5.906], [-7.861, -6.951, -3.931], [-5.896, 2.732, -3.931], [-7.861, -1.39, -3.931], [-9.826, -2.83, -3.931], [-3.93, -6.951, -3.931], [-5.896, -8.391, -3.931], [-3.93, -1.39, -3.931], [-5.896, -2.83, -3.931], [-7.861, 4.171, -3.931], [-1.965, -2.83, -3.931], [-7.861, -5.512, -1.965], [-5.896, 1.39, -1.965], [-7.861, 0.049, -1.965], [-9.826, -4.171, -1.965], [-3.93, -5.512, -1.965], [-1.965, 1.39, -1.965], [-3.93, 0.049, -1.965], [-5.896, -4.171, -1.965], [-3.93, -11.073, -1.965], [-1.965, -4.171, -1.965], [-7.861, -6.951, 0.0], [-5.896, 2.732, 0.0], [-7.861, -1.39, 0.0], [-9.826, -2.83, 0.0], [-3.93, -6.951, 0.0], [-5.896, -8.391, 0.0], [-3.93, -1.39, 0.0], [-5.896, -2.83, 0.0], [-7.861, 4.171, 0.0], [-1.965, -2.83, 0.0], [-7.861, -5.512, 1.965], [-5.896, 1.39, 1.965], [-7.861, 0.049, 1.965], [-9.826, -4.171, 1.965], [-3.93, -5.512, 1.965], [-1.965, 1.39, 1.965], [-3.93, 0.049, 1.965], [-5.896, -4.171, 1.965], [-3.93, -11.073, 1.965], [-1.965, -4.171, 1.965], [-7.861, -6.951, 3.931], [-5.896, 2.732, 3.931], [-7.861, -1.39, 3.931], [-9.826, -2.83, 3.931], [-3.93, -6.951, 3.931], [-5.896, -8.391, 3.931], [-3.93, -1.39, 3.931], [-5.896, -2.83, 3.931], [-7.861, 4.171, 3.931], [-1.965, -2.83, 3.931], [-7.865, -5.515, 5.892], [-5.899, 1.388, 5.897], [-7.861, 0.038, 5.906], [-9.831, -4.168, 5.894], [-3.94, -5.522, 5.907], [-1.965, 1.386, 5.889], [-3.935, 0.047, 5.889], [-5.904, -4.173, 5.904], [-3.932, -11.079, 5.898], [-1.969, -4.184, 5.886], [-3.941, -1.408, 7.835], [-7.869, 4.161, 7.862], [-7.854, -6.962, 7.845], [-7.866, -1.386, 7.888], [-3.941, -6.936, 7.897], [-5.888, -8.395, 7.857], [-9.836, -2.818, 7.862], [-5.902, 2.736, 7.866], [-1.971, -2.84, 7.848], [-5.907, -2.834, 7.884], [-3.964, 0.041, 9.774], [-7.852, -5.52, 9.799], [-7.862, 5.584, 9.838], [-7.869, 0.051, 9.867], [-3.954, -5.486, 9.878], [-1.98, 1.348, 9.797], [-9.823, -4.202, 9.791], [-5.906, 1.404, 9.838], [-1.979, -4.154, 9.829], [-5.913, -4.132, 9.892], [-3.96, -1.349, 11.758], [-7.844, -6.969, 11.746], [-7.836, 4.139, 11.816], [-7.908, -1.387, 11.857], [-5.904, -8.48, 11.784], [-3.917, -7.053, 11.767], [-9.805, -2.934, 11.789], [-1.983, -2.814, 11.8], [-5.919, -2.841, 11.958], [-5.865, 2.65, 11.897], [-4.005, 0.47, 13.358], [-7.65, -5.28, 13.49], [-8.194, 0.264, 13.651], [-7.95, 5.413, 13.899], [-2.559, -4.128, 13.816], [-5.831, -9.505, 14.106], [-9.783, -4.102, 14.009], [-4.084, -6.3, 14.082], [-5.514, -4.059, 14.152], [-6.109, 1.587, 14.198], [-6.434, -6.845, 15.255], [-5.499, -1.902, 15.602], [-7.424, 3.68, 15.726], [-3.753, -8.268, 15.672], [-9.692, -0.549, 15.735], [-4.07, 0.172, 15.875], [-4.789, 3.185, 15.877], [-10.259, -4.981, 16.331], [-3.772, -4.116, 16.235], [-7.677, 1.043, 16.291], [-7.494, -4.893, 16.484], [-1.727, -0.89, 16.477], [-7.953, -2.266, 16.479], [-6.146, -9.1, 16.778], [-10.001, -2.69, 18.109], [-2.878, -5.322, 18.364], [-9.139, -6.436, 18.152], [-3.623, -1.989, 17.879], [-4.443, 1.76, 18.253], [-5.019, -7.133, 18.072], [-5.666, -4.184, 18.213], [-4.226, -10.428, 18.172], [-6.34, -0.516, 17.938], [-7.209, 2.543, 18.389], [-8.567, -0.852, 19.24], [-1.716, -3.217, 19.168], [-8.153, -4.169, 19.147], [-2.634, 0.189, 19.154], [-7.102, -7.525, 19.488], [-3.813, -8.588, 20.111], [-4.671, -5.628, 20.306], [-7.123, 4.59, 20.055], [-5.384, -2.082, 19.869], [-6.047, 1.044, 20.23], [-9.316, -2.73, 21.287], [-2.161, -5.112, 21.24], [-8.651, -6.027, 21.052], [-2.981, -1.645, 20.955], [-3.785, 1.6, 21.429], [-5.667, -7.575, 21.724], [-6.564, -3.962, 21.229], [-1.075, 0.535, 21.281], [-7.171, -0.921, 21.509], [-7.994, 2.451, 21.399], [-3.252, -7.009, 22.693], [-4.14, -3.574, 22.16], [-10.498, -4.755, 22.357], [-4.838, -0.53, 22.518], [-5.675, 3.055, 22.416]]}, "structure_relaxed_in_r2scan": {"lattice_angstrom": [[-7.861, 5.561, 0.0], [-3.93, -11.122, 0.0], [2.814, -2.149, 40.079]], "species": ["Ga", "Ga", "Ga", "Ga", "Ga", "Au", "Au", "Au", "Au", "Au", "Au", "Au", "Au", "Au", "Ga", "Au", "Ga", "Ga", "Ga", "Ga", "Ga", "Ga", "Ga", "Ga", "As", "Ga", "Ga", "As", "Ga", "As", "Ga", "Ga", "As", "As", "P", "P", "P", "Ga", "P", "P", "Ga", "Ga", "Ga", "Ga", "Ga", "Ga", "Ga", "Ga", "Ga", "As", "As", "As", "As", "As", "Ga", "P", "Ga", "P", "Ga", "P", "Ga", "P", "Ga", "P", "As", "Ga", "As", "Ga", "As", "Ga", "As", "Ga", "As", "Ga", "Ga", "P", "Ga", "P", "Ga", "P", "Ga", "P", "Ga", "P", "As", "Ga", "As", "Ga", "As", "Ga", "As", "Ga", "As", "Ga", "Ga", "P", "Ga", "P", "Ga", "P", "Ga", "P", "Ga", "P", "As", "Ga", "As", "Ga", "As", "Ga", "As", "Ga", "As", "Ga", "Ga", "P", "Ga", "P", "Ga", "P", "Ga", "P", "Ga", "P", "As", "As", "As", "As", "As", "Ga", "Ga", "Ga", "Ga", "Ga", "Ga", "Ga", "Ga", "Ga", "Ga", "P", "P", "P", "P", "P", "As", "As", "As", "As", "Ga", "As", "Ga", "Ga", "Ga", "Ga", "Ga", "Ga", "Ga", "Ga", "Au", "Au", "Au", "Ga", "Au", "Au", "Au", "Ga", "Au", "Au", "Au", "Au", "Ga", "Ga", "Ga", "Ga", "Ga", "Ga", "Ga", "Ga", "Au", "Au", "Au", "Au", "Au", "Au", "Au", "Au", "Au", "Au", "Ga", "Ga", "Ga", "Ga", "Ga", "Ga", "Ga", "Ga", "Ga", "Ga", "Au", "Au", "Au", "Au", "Au", "Au", "Au", "Au", "Au", "Au", "Ga", "Ga", "Ga", "Ga", "Ga"], "cartesian_positions_angstrom": [[-10.061, -3.542, -16.868], [-4.229, 0.626, -17.018], [-2.714, -5.666, -16.34], [-9.352, -6.928, -16.259], [-3.174, -2.871, -16.6], [-5.654, -2.603, -15.913], [-4.407, -9.479, -15.546], [-8.675, -1.718, -15.802], [-7.284, -8.406, -15.716], [-8.05, -4.646, -15.552], [-7.419, 2.942, -15.262], [-6.429, 0.177, -15.611], [-5.042, -6.559, -15.595], [-2.03, -0.878, -15.455], [-4.353, -0.835, -14.282], [-2.042, -3.778, -14.251], [-5.255, 1.791, -14.022], [-9.961, -3.819, -14.081], [-7.633, 5.165, -14.058], [-3.905, -5.381, -13.61], [-7.232, -6.457, -14.025], [-6.062, -4.03, -13.904], [-2.467, 1.175, -13.77], [-8.264, -0.124, -13.86], [-3.991, -1.446, -11.871], [-1.965, -2.84, -11.859], [-5.857, 2.729, -11.816], [-3.929, -7.002, -11.788], [-5.946, -2.867, -11.694], [-7.842, 4.191, -11.804], [-9.799, -2.84, -11.801], [-5.887, -8.542, -11.743], [-7.875, -1.332, -11.761], [-7.785, -6.979, -11.732], [-1.98, -4.156, -9.86], [-5.889, 1.407, -9.833], [-9.81, -4.17, -9.829], [-3.949, 0.039, -9.874], [-5.888, -4.175, -9.749], [-1.952, 1.337, -9.759], [-3.929, -5.533, -9.828], [-7.864, 0.1, -9.804], [-7.837, 5.599, -9.816], [-7.836, -5.478, -9.805], [-1.97, -2.823, -7.879], [-5.884, 2.719, -7.853], [-9.818, -2.827, -7.862], [-5.896, -8.398, -7.836], [-5.892, -2.811, -7.817], [-3.93, -1.384, -7.885], [-3.928, -6.96, -7.857], [-7.86, -1.377, -7.863], [-7.859, -6.96, -7.87], [-7.849, 4.152, -7.862], [-7.861, -5.52, -5.9], [-5.892, 1.384, -5.891], [-7.864, 0.053, -5.892], [-9.822, -4.173, -5.898], [-3.926, -5.514, -5.895], [-1.962, 1.382, -5.883], [-3.927, 0.044, -5.902], [-5.896, -4.177, -5.881], [-3.925, -11.082, -5.9], [-1.967, -4.164, -5.907], [-7.861, -6.951, -3.931], [-5.896, 2.732, -3.931], [-7.861, -1.39, -3.931], [-9.826, -2.83, -3.931], [-3.93, -6.951, -3.931], [-5.896, -8.391, -3.931], [-3.93, -1.39, -3.931], [-5.896, -2.83, -3.931], [-7.861, 4.171, -3.931], [-1.965, -2.83, -3.931], [-7.861, -5.512, -1.965], [-5.896, 1.39, -1.965], [-7.861, 0.049, -1.965], [-9.826, -4.171, -1.965], [-3.93, -5.512, -1.965], [-1.965, 1.39, -1.965], [-3.93, 0.049, -1.965], [-5.896, -4.171, -1.965], [-3.93, -11.073, -1.965], [-1.965, -4.171, -1.965], [-7.861, -6.951, 0.0], [-5.896, 2.732, 0.0], [-7.861, -1.39, 0.0], [-9.826, -2.83, 0.0], [-3.93, -6.951, 0.0], [-5.896, -8.391, 0.0], [-3.93, -1.39, 0.0], [-5.896, -2.83, 0.0], [-7.861, 4.171, 0.0], [-1.965, -2.83, 0.0], [-7.861, -5.512, 1.965], [-5.896, 1.39, 1.965], [-7.861, 0.049, 1.965], [-9.826, -4.171, 1.965], [-3.93, -5.512, 1.965], [-1.965, 1.39, 1.965], [-3.93, 0.049, 1.965], [-5.896, -4.171, 1.965], [-3.93, -11.073, 1.965], [-1.965, -4.171, 1.965], [-7.861, -6.951, 3.931], [-5.896, 2.732, 3.931], [-7.861, -1.39, 3.931], [-9.826, -2.83, 3.931], [-3.93, -6.951, 3.931], [-5.896, -8.391, 3.931], [-3.93, -1.39, 3.931], [-5.896, -2.83, 3.931], [-7.861, 4.171, 3.931], [-1.965, -2.83, 3.931], [-7.865, -5.509, 5.893], [-5.899, 1.392, 5.897], [-7.859, 0.043, 5.905], [-9.83, -4.163, 5.899], [-3.937, -5.516, 5.906], [-1.964, 1.39, 5.89], [-3.934, 0.054, 5.886], [-5.902, -4.17, 5.902], [-3.93, -11.072, 5.897], [-1.966, -4.18, 5.886], [-3.941, -1.405, 7.825], [-7.867, 4.168, 7.86], [-7.855, -6.958, 7.846], [-7.864, -1.382, 7.884], [-3.938, -6.931, 7.894], [-5.888, -8.39, 7.855], [-9.834, -2.814, 7.868], [-5.899, 2.739, 7.864], [-1.97, -2.832, 7.844], [-5.907, -2.834, 7.88], [-3.957, 0.044, 9.76], [-7.853, -5.516, 9.8], [-7.859, 5.608, 9.825], [-7.864, 0.065, 9.853], [-3.946, -5.478, 9.874], [-1.98, 1.361, 9.794], [-9.82, -4.187, 9.804], [-5.898, 1.412, 9.835], [-1.972, -4.15, 9.815], [-5.912, -4.135, 9.881], [-3.949, -1.374, 11.735], [-7.848, -6.956, 11.766], [-7.828, 4.164, 11.801], [-7.911, -1.365, 11.843], [-5.92, -8.474, 11.784], [-3.928, -7.051, 11.757], [-9.804, -2.917, 11.805], [-1.955, -2.818, 11.786], [-5.934, -2.835, 11.929], [-5.878, 2.67, 11.885], [-3.987, 0.419, 13.334], [-7.609, -5.257, 13.498], [-8.167, 0.284, 13.635], [-7.907, 5.458, 13.882], [-2.521, -4.126, 13.81], [-5.846, -9.528, 14.081], [-9.741, -4.073, 14.041], [-4.06, -6.286, 14.063], [-5.489, -4.027, 14.143], [-6.06, 1.575, 14.181], [-6.403, -6.844, 15.253], [-5.514, -1.828, 15.534], [-7.405, 3.659, 15.646], [-3.815, -8.27, 15.67], [-9.712, -0.593, 15.729], [-3.996, 0.164, 15.848], [-4.757, 3.164, 15.87], [-10.313, -5.02, 16.333], [-3.769, -4.035, 16.202], [-7.696, 0.998, 16.284], [-7.607, -4.964, 16.466], [-1.679, -0.887, 16.456], [-7.929, -2.288, 16.497], [-6.111, -9.139, 16.815], [-10.015, -2.72, 18.056], [-2.882, -5.314, 18.303], [-9.137, -6.425, 18.175], [-3.627, -1.95, 17.851], [-4.491, 1.729, 18.194], [-5.004, -7.158, 18.13], [-5.7, -4.239, 18.093], [-4.216, -10.469, 18.202], [-6.358, -0.585, 17.922], [-7.213, 2.567, 18.306], [-8.609, -0.902, 19.272], [-1.705, -3.219, 19.141], [-8.196, -4.179, 19.191], [-2.652, 0.196, 19.167], [-7.116, -7.582, 19.489], [-3.778, -8.595, 20.143], [-4.676, -5.552, 20.292], [-7.104, 4.55, 20.081], [-5.385, -2.159, 19.829], [-6.034, 1.08, 20.219], [-9.329, -2.675, 21.387], [-2.197, -5.058, 21.208], [-8.638, -6.089, 21.103], [-2.983, -1.696, 20.892], [-3.755, 1.598, 21.424], [-5.678, -7.519, 21.732], [-6.605, -3.975, 21.254], [-1.039, 0.494, 21.292], [-7.125, -0.895, 21.503], [-8.014, 2.445, 21.415], [-3.286, -6.906, 22.705], [-4.184, -3.52, 22.233], [-10.478, -4.775, 22.419], [-4.788, -0.536, 22.535], [-5.682, 2.984, 22.472]]}}, {"contact_face": "(001)", "contact_strains_percent": [3.3, -5.2], "area_angstrom2": 109.3, "formula": "As35Au40Ga108P30", "electron_barrier_eV": 1.32, "hole_barrier_eV": 0.48, "interface_energy_J_per_m2": 0.84, "k_mesh": [4, 2, 1], "largest_force_eV_per_angstrom": 0.058, "relaxation_settled": true, "thickest_mixed_layer_angstrom": 0.0, "contact_atoms": 83, "contact_atoms_over_3.6_angstrom_from_the_semiconductors": 60, "structure_from_the_learned_potential": {"lattice_angstrom": [[3.93, 5.561, 0.0], [-11.791, 11.122, 0.0], [-2.535, 2.043, 40.031]], "species": ["Ga", "Ga", "Ga", "Ga", "Au", "Ga", "Au", "Au", "Au", "Au", "Au", "Au", "Au", "Au", "Ga", "Au", "Ga", "Ga", "Ga", "Ga", "Ga", "Ga", "Ga", "Ga", "Ga", "Ga", "Ga", "Ga", "As", "As", "Ga", "As", "Ga", "As", "As", "P", "P", "P", "P", "P", "Ga", "Ga", "Ga", "Ga", "Ga", "Ga", "Ga", "Ga", "Ga", "Ga", "As", "As", "As", "As", "As", "Ga", "P", "Ga", "P", "Ga", "P", "Ga", "P", "Ga", "P", "As", "Ga", "As", "Ga", "As", "Ga", "As", "Ga", "As", "Ga", "Ga", "P", "Ga", "P", "Ga", "P", "Ga", "P", "Ga", "P", "As", "Ga", "As", "Ga", "As", "Ga", "As", "Ga", "As", "Ga", "Ga", "P", "Ga", "P", "Ga", "P", "Ga", "P", "Ga", "P", "As", "Ga", "As", "Ga", "As", "Ga", "As", "Ga", "As", "Ga", "Ga", "P", "Ga", "P", "Ga", "P", "Ga", "P", "Ga", "P", "As", "As", "As", "As", "As", "Ga", "Ga", "Ga", "Ga", "Ga", "Ga", "Ga", "P", "Ga", "Ga", "Ga", "P", "P", "P", "P", "As", "Ga", "As", "Ga", "Ga", "Ga", "As", "Ga", "As", "As", "Ga", "Ga", "Ga", "Au", "Au", "Au", "Au", "Au", "Au", "Au", "Au", "Au", "Au", "Ga", "Ga", "Ga", "Ga", "Ga", "Ga", "Ga", "Ga", "Ga", "Ga", "Au", "Au", "Au", "Au", "Au", "Au", "Au", "Au", "Au", "Au", "Ga", "Ga", "Ga", "Ga", "Ga", "Ga", "Ga", "Ga", "Ga", "Ga", "Au", "Au", "Au", "Au", "Au", "Au", "Au", "Au", "Au", "Au", "Ga", "Ga", "Ga", "Ga", "Ga"], "cartesian_positions_angstrom": [[0.424, 1.306, -16.929], [-4.354, 11.465, -16.842], [-1.156, 5.039, -16.98], [-3.386, 8.19, -16.321], [-2.221, 2.518, -16.412], [-7.325, 14.849, -16.216], [-6.912, 12.319, -16.156], [-3.514, 5.573, -16.235], [-8.475, 8.332, -15.655], [-5.734, 9.173, -15.817], [0.286, 3.459, -15.57], [-2.293, 10.378, -15.393], [-9.541, 11.114, -15.577], [2.35, 5.258, -15.521], [-0.409, 8.516, -15.138], [-2.102, 6.958, -14.129], [-6.57, 7.145, -14.112], [-7.489, 10.438, -14.212], [-10.152, 13.095, -13.992], [-1.325, 1.872, -14.028], [0.087, 5.558, -14.006], [-4.419, 10.454, -13.912], [-5.768, 12.571, -13.772], [-11.504, 10.938, -13.798], [-4.286, 5.745, -13.692], [-1.979, 8.102, -11.876], [-1.904, 2.864, -11.834], [-5.976, 8.096, -11.778], [-4.011, 4.13, -11.844], [-7.812, 9.738, -11.841], [-9.799, 13.973, -11.741], [0.06, 4.358, -11.792], [-5.866, 13.872, -11.724], [-3.978, 9.494, -11.75], [-7.79, 15.326, -11.715], [-9.787, 12.578, -9.823], [1.994, 7.059, -9.85], [-1.982, 6.904, -9.819], [-5.861, 12.511, -9.793], [-5.939, 6.832, -9.799], [-7.833, 11.21, -9.883], [-3.971, 11.066, -9.845], [-3.944, 5.537, -9.838], [-7.836, 16.834, -9.815], [0.043, 5.686, -9.797], [-1.98, 8.266, -7.864], [-5.927, 8.246, -7.868], [-9.796, 13.892, -7.84], [-5.881, 13.87, -7.845], [-1.934, 2.772, -7.848], [-7.852, 9.743, -7.91], [-7.837, 15.333, -7.876], [0.034, 4.206, -7.858], [-3.96, 9.676, -7.857], [-3.94, 4.141, -7.855], [-7.853, 11.16, -5.913], [-5.894, 12.513, -5.893], [-3.939, 5.598, -5.9], [-1.97, 6.938, -5.892], [-3.943, 11.148, -5.906], [-5.912, 6.932, -5.892], [0.013, 0.056, -5.891], [-9.81, 12.517, -5.898], [0.012, 5.62, -5.886], [1.98, 6.962, -5.898], [-7.861, 9.732, -3.931], [-5.896, 13.854, -3.931], [-3.93, 4.171, -3.931], [-1.965, 8.293, -3.931], [-3.93, 9.732, -3.931], [-5.896, 8.293, -3.931], [-7.861, 15.294, -3.931], [-9.826, 13.854, -3.931], [0.0, 4.171, -3.931], [-1.965, 2.732, -3.931], [-7.861, 11.171, -1.965], [-5.896, 12.512, -1.965], [-3.93, 5.61, -1.965], [-1.965, 6.951, -1.965], [-3.93, 11.171, -1.965], [-5.896, 6.951, -1.965], [0.0, 0.049, -1.965], [-9.826, 12.512, -1.965], [0.0, 5.61, -1.965], [1.965, 6.951, -1.965], [-7.861, 9.732, 0.0], [-5.896, 13.854, 0.0], [-3.93, 4.171, 0.0], [-1.965, 8.293, 0.0], [-3.93, 9.732, 0.0], [-5.896, 8.293, 0.0], [-7.861, 15.294, 0.0], [-9.826, 13.854, 0.0], [0.0, 4.171, 0.0], [-1.965, 2.732, 0.0], [-7.861, 11.171, 1.965], [-5.896, 12.512, 1.965], [-3.93, 5.61, 1.965], [-1.965, 6.951, 1.965], [-3.93, 11.171, 1.965], [-5.896, 6.951, 1.965], [0.0, 0.049, 1.965], [-9.826, 12.512, 1.965], [0.0, 5.61, 1.965], [1.965, 6.951, 1.965], [-7.861, 9.732, 3.931], [-5.896, 13.854, 3.931], [-3.93, 4.171, 3.931], [-1.965, 8.293, 3.931], [-3.93, 9.732, 3.931], [-5.896, 8.293, 3.931], [-7.861, 15.294, 3.931], [-9.826, 13.854, 3.931], [0.0, 4.171, 3.931], [-1.965, 2.732, 3.931], [-7.858, 11.188, 5.882], [-5.886, 12.52, 5.892], [-3.947, 5.609, 5.881], [-1.978, 6.938, 5.894], [-3.931, 11.156, 5.916], [-5.906, 6.955, 5.901], [0.011, 0.041, 5.912], [-9.823, 12.531, 5.921], [-0.015, 5.579, 5.927], [1.957, 6.916, 5.855], [-3.943, 4.135, 7.8], [-7.846, 9.77, 7.841], [-7.843, 15.315, 7.901], [-0.03, 4.132, 7.908], [-3.943, 9.732, 7.903], [-1.986, 2.688, 7.798], [-5.879, 13.894, 7.839], [-5.906, 8.3, 7.878], [-1.983, 8.276, 7.867], [-9.814, 13.873, 7.918], [-3.966, 5.593, 9.73], [-7.822, 11.238, 9.786], [1.928, 6.846, 9.701], [-7.826, 16.767, 9.875], [-3.972, 11.193, 9.877], [-0.06, 5.527, 9.929], [-5.915, 6.921, 9.824], [-2.004, 6.916, 9.83], [-5.884, 12.612, 9.834], [-9.787, 12.569, 9.928], [-3.977, 4.05, 11.574], [-1.986, 2.65, 11.575], [-7.721, 9.751, 11.696], [-5.894, 14.079, 11.722], [-2.072, 8.244, 11.808], [-5.836, 8.155, 11.864], [-3.998, 9.759, 11.851], [-9.741, 13.896, 11.972], [-7.85, 15.521, 11.981], [-0.05, 4.098, 11.97], [-7.15, 11.293, 13.515], [-3.713, 5.374, 13.562], [1.768, 6.993, 13.738], [-5.664, 6.984, 14.154], [-7.611, 16.88, 14.155], [-9.024, 12.926, 14.302], [-2.346, 7.375, 14.17], [-5.978, 13.451, 14.177], [-4.453, 10.6, 14.194], [-1.18, 4.173, 14.346], [0.121, 8.64, 15.117], [-7.033, 9.286, 15.121], [1.535, 4.91, 15.178], [-2.146, 9.93, 14.994], [-9.497, 10.21, 15.396], [-4.109, 12.578, 15.775], [0.524, 2.458, 15.439], [-0.697, 6.246, 15.778], [-3.569, 6.888, 16.422], [3.507, 5.545, 16.691], [-7.151, 13.297, 16.448], [-5.128, 10.107, 16.652], [-1.98, 3.613, 16.769], [-5.985, 7.66, 17.344], [-7.873, 10.973, 17.401], [-9.423, 14.287, 17.301], [1.014, 6.808, 17.64], [-0.952, 10.35, 17.307], [-5.256, 12.235, 18.141], [-6.513, 15.304, 18.081], [-0.257, 2.154, 18.129], [-1.808, 5.717, 18.163], [-3.385, 8.86, 18.176], [-7.914, 8.849, 18.897], [-9.629, 12.228, 18.849], [0.675, 4.548, 18.881], [-0.877, 8.177, 18.785], [-2.75, 11.302, 18.926], [-5.212, 8.162, 19.882], [-6.975, 11.412, 19.922], [-8.398, 14.72, 19.801], [1.958, 7.077, 20.103], [-3.702, 4.935, 19.781], [-4.482, 10.536, 20.677], [-5.877, 13.749, 20.62], [-11.376, 11.482, 20.542], [-1.177, 3.994, 20.642], [-2.53, 7.134, 20.567], [-7.056, 9.378, 21.495], [-8.692, 12.699, 21.416], [1.678, 4.845, 21.388], [0.016, 8.395, 21.333], [-5.524, 6.067, 21.283], [-4.104, 12.563, 22.168], [-9.604, 10.308, 22.116], [0.564, 2.453, 22.051], [-0.672, 6.016, 22.252], [-2.677, 9.269, 22.074]]}, "structure_relaxed_in_r2scan": {"lattice_angstrom": [[3.93, 5.561, 0.0], [-11.791, 11.122, 0.0], [-2.551, 2.122, 40.045]], "species": ["Ga", "Ga", "Ga", "Ga", "Au", "Ga", "Au", "Au", "Au", "Au", "Au", "Au", "Au", "Au", "Ga", "Au", "Ga", "Ga", "Ga", "Ga", "Ga", "Ga", "Ga", "Ga", "Ga", "Ga", "Ga", "Ga", "As", "As", "Ga", "As", "Ga", "As", "As", "P", "P", "P", "P", "P", "Ga", "Ga", "Ga", "Ga", "Ga", "Ga", "Ga", "Ga", "Ga", "Ga", "As", "As", "As", "As", "As", "Ga", "P", "Ga", "P", "Ga", "P", "Ga", "P", "Ga", "P", "As", "Ga", "As", "Ga", "As", "Ga", "As", "Ga", "As", "Ga", "Ga", "P", "Ga", "P", "Ga", "P", "Ga", "P", "Ga", "P", "As", "Ga", "As", "Ga", "As", "Ga", "As", "Ga", "As", "Ga", "Ga", "P", "Ga", "P", "Ga", "P", "Ga", "P", "Ga", "P", "As", "Ga", "As", "Ga", "As", "Ga", "As", "Ga", "As", "Ga", "Ga", "P", "Ga", "P", "Ga", "P", "Ga", "P", "Ga", "P", "As", "As", "As", "As", "As", "Ga", "Ga", "Ga", "Ga", "Ga", "Ga", "Ga", "P", "Ga", "Ga", "Ga", "P", "P", "P", "P", "As", "Ga", "As", "Ga", "Ga", "Ga", "As", "Ga", "As", "As", "Ga", "Ga", "Ga", "Au", "Au", "Au", "Au", "Au", "Au", "Au", "Au", "Au", "Au", "Ga", "Ga", "Ga", "Ga", "Ga", "Ga", "Ga", "Ga", "Ga", "Ga", "Au", "Au", "Au", "Au", "Au", "Au", "Au", "Au", "Au", "Au", "Ga", "Ga", "Ga", "Ga", "Ga", "Ga", "Ga", "Ga", "Ga", "Ga", "Au", "Au", "Au", "Au", "Au", "Au", "Au", "Au", "Au", "Au", "Ga", "Ga", "Ga", "Ga", "Ga"], "cartesian_positions_angstrom": [[0.377, 1.225, -16.918], [-4.358, 11.487, -16.89], [-1.167, 5.003, -17.02], [-3.377, 8.139, -16.387], [-2.226, 2.481, -16.442], [-7.299, 14.775, -16.203], [-6.913, 12.249, -16.089], [-3.513, 5.531, -16.243], [-8.364, 8.293, -15.651], [-5.683, 9.241, -15.717], [0.29, 3.421, -15.591], [-2.319, 10.346, -15.421], [-9.547, 11.057, -15.558], [2.375, 5.21, -15.616], [-0.361, 8.52, -15.08], [-2.122, 6.961, -14.131], [-6.559, 7.133, -14.026], [-7.51, 10.448, -14.158], [-10.167, 13.065, -13.981], [-1.325, 1.857, -14.07], [0.067, 5.506, -14.034], [-4.366, 10.542, -13.861], [-5.772, 12.652, -13.784], [-11.533, 10.9, -13.825], [-4.313, 5.734, -13.713], [-1.991, 8.102, -11.864], [-1.922, 2.83, -11.867], [-5.994, 8.128, -11.74], [-4.025, 4.135, -11.858], [-7.82, 9.766, -11.802], [-9.79, 13.967, -11.756], [0.043, 4.353, -11.811], [-5.881, 13.888, -11.706], [-3.983, 9.513, -11.72], [-7.803, 15.349, -11.71], [-9.796, 12.596, -9.817], [1.982, 7.064, -9.849], [-1.988, 6.909, -9.808], [-5.86, 12.523, -9.782], [-5.938, 6.846, -9.782], [-7.844, 11.244, -9.848], [-3.972, 11.085, -9.823], [-3.945, 5.549, -9.839], [-7.843, 16.857, -9.812], [0.036, 5.688, -9.804], [-1.987, 8.269, -7.86], [-5.928, 8.255, -7.857], [-9.799, 13.896, -7.839], [-5.887, 13.878, -7.84], [-1.944, 2.773, -7.853], [-7.854, 9.753, -7.898], [-7.841, 15.343, -7.88], [0.028, 4.208, -7.864], [-3.961, 9.686, -7.844], [-3.947, 4.148, -7.858], [-7.856, 11.169, -5.905], [-5.896, 12.52, -5.891], [-3.942, 5.602, -5.901], [-1.97, 6.941, -5.89], [-3.946, 11.157, -5.898], [-5.913, 6.937, -5.886], [0.011, 0.06, -5.892], [-9.813, 12.525, -5.894], [0.011, 5.62, -5.89], [1.979, 6.967, -5.899], [-7.861, 9.732, -3.931], [-5.896, 13.854, -3.931], [-3.93, 4.171, -3.931], [-1.965, 8.293, -3.931], [-3.93, 9.732, -3.931], [-5.896, 8.293, -3.931], [-7.861, 15.294, -3.931], [-9.826, 13.854, -3.931], [0.0, 4.171, -3.931], [-1.965, 2.732, -3.931], [-7.861, 11.171, -1.965], [-5.896, 12.512, -1.965], [-3.93, 5.61, -1.965], [-1.965, 6.951, -1.965], [-3.93, 11.171, -1.965], [-5.896, 6.951, -1.965], [0.0, 0.049, -1.965], [-9.826, 12.512, -1.965], [0.0, 5.61, -1.965], [1.965, 6.951, -1.965], [-7.861, 9.732, 0.0], [-5.896, 13.854, 0.0], [-3.93, 4.171, 0.0], [-1.965, 8.293, 0.0], [-3.93, 9.732, 0.0], [-5.896, 8.293, 0.0], [-7.861, 15.294, 0.0], [-9.826, 13.854, 0.0], [0.0, 4.171, 0.0], [-1.965, 2.732, 0.0], [-7.861, 11.171, 1.965], [-5.896, 12.512, 1.965], [-3.93, 5.61, 1.965], [-1.965, 6.951, 1.965], [-3.93, 11.171, 1.965], [-5.896, 6.951, 1.965], [0.0, 0.049, 1.965], [-9.826, 12.512, 1.965], [0.0, 5.61, 1.965], [1.965, 6.951, 1.965], [-7.861, 9.732, 3.931], [-5.896, 13.854, 3.931], [-3.93, 4.171, 3.931], [-1.965, 8.293, 3.931], [-3.93, 9.732, 3.931], [-5.896, 8.293, 3.931], [-7.861, 15.294, 3.931], [-9.826, 13.854, 3.931], [0.0, 4.171, 3.931], [-1.965, 2.732, 3.931], [-7.862, 11.19, 5.877], [-5.887, 12.516, 5.889], [-3.943, 5.61, 5.878], [-1.974, 6.943, 5.893], [-3.932, 11.156, 5.91], [-5.904, 6.954, 5.9], [0.009, 0.042, 5.912], [-9.825, 12.533, 5.926], [-0.016, 5.582, 5.921], [1.958, 6.919, 5.862], [-3.939, 4.14, 7.803], [-7.853, 9.762, 7.837], [-7.842, 15.31, 7.907], [-0.027, 4.136, 7.907], [-3.942, 9.726, 7.892], [-1.983, 2.69, 7.804], [-5.884, 13.882, 7.834], [-5.911, 8.295, 7.871], [-1.977, 8.272, 7.867], [-9.818, 13.869, 7.923], [-3.959, 5.604, 9.725], [-7.84, 11.227, 9.774], [1.936, 6.833, 9.7], [-7.816, 16.754, 9.887], [-3.977, 11.175, 9.859], [-0.06, 5.54, 9.917], [-5.925, 6.907, 9.807], [-1.998, 6.923, 9.826], [-5.89, 12.585, 9.822], [-9.794, 12.565, 9.936], [-3.977, 4.071, 11.58], [-1.986, 2.673, 11.55], [-7.747, 9.729, 11.696], [-5.906, 14.023, 11.715], [-2.063, 8.253, 11.806], [-5.85, 8.153, 11.833], [-4.004, 9.729, 11.823], [-9.751, 13.883, 11.997], [-7.846, 15.478, 11.995], [-0.049, 4.108, 11.959], [-7.109, 11.284, 13.492], [-3.65, 5.376, 13.584], [1.774, 7.024, 13.737], [-5.698, 6.945, 14.12], [-7.624, 16.914, 14.146], [-9.024, 12.872, 14.343], [-2.279, 7.363, 14.163], [-5.956, 13.432, 14.197], [-4.486, 10.598, 14.157], [-1.128, 4.192, 14.346], [0.128, 8.666, 15.076], [-7.097, 9.299, 15.099], [1.554, 4.953, 15.182], [-2.168, 9.912, 14.932], [-9.528, 10.216, 15.422], [-4.051, 12.552, 15.765], [0.528, 2.482, 15.478], [-0.66, 6.267, 15.83], [-3.526, 6.856, 16.384], [3.542, 5.518, 16.712], [-7.22, 13.313, 16.429], [-5.19, 10.145, 16.609], [-1.964, 3.578, 16.741], [-5.943, 7.674, 17.301], [-7.844, 10.965, 17.434], [-9.46, 14.336, 17.334], [1.032, 6.793, 17.727], [-0.918, 10.34, 17.279], [-5.311, 12.261, 18.108], [-6.457, 15.275, 18.044], [-0.251, 2.116, 18.14], [-1.806, 5.671, 18.174], [-3.36, 8.889, 18.043], [-7.864, 8.808, 18.874], [-9.647, 12.216, 18.846], [0.666, 4.534, 18.938], [-0.904, 8.169, 18.762], [-2.806, 11.321, 18.854], [-5.117, 8.183, 19.837], [-7.004, 11.507, 19.987], [-8.364, 14.727, 19.767], [1.991, 7.034, 20.181], [-3.713, 4.936, 19.781], [-4.491, 10.587, 20.692], [-5.871, 13.825, 20.594], [-11.337, 11.468, 20.634], [-1.197, 3.984, 20.657], [-2.578, 7.191, 20.52], [-7.012, 9.364, 21.411], [-8.749, 12.794, 21.478], [1.715, 4.77, 21.435], [-0.014, 8.39, 21.294], [-5.544, 6.097, 21.245], [-4.115, 12.609, 22.167], [-9.44, 10.335, 22.158], [0.505, 2.479, 22.099], [-0.683, 6.013, 22.212], [-2.68, 9.309, 22.075]]}}, {"contact_face": "(001)", "contact_strains_percent": [3.9, -5.8], "area_angstrom2": 109.3, "formula": "As35Au40Ga109P30", "electron_barrier_eV": 1.23, "hole_barrier_eV": 0.58, "interface_energy_J_per_m2": 0.83, "k_mesh": [4, 2, 1], "largest_force_eV_per_angstrom": 0.048, "relaxation_settled": true, "thickest_mixed_layer_angstrom": 0.0, "contact_atoms": 84, "contact_atoms_over_3.6_angstrom_from_the_semiconductors": 59, "structure_from_the_learned_potential": {"lattice_angstrom": [[-7.861, 5.561, 0.0], [-3.93, -11.122, 0.0], [-0.5, 2.579, 40.186]], "species": ["Ga", "Ga", "Ga", "Ga", "Ga", "Au", "Ga", "Ga", "Au", "Au", "Ga", "Ga", "Au", "Ga", "Au", "Au", "Au", "Au", "Au", "Au", "Ga", "Ga", "Ga", "Ga", "Ga", "As", "Ga", "Ga", "Ga", "Ga", "As", "As", "As", "As", "P", "P", "P", "P", "P", "Ga", "Ga", "Ga", "Ga", "Ga", "Ga", "Ga", "Ga", "Ga", "Ga", "As", "As", "As", "As", "As", "Ga", "P", "Ga", "P", "Ga", "P", "Ga", "P", "Ga", "P", "As", "Ga", "As", "Ga", "As", "Ga", "As", "Ga", "As", "Ga", "Ga", "P", "Ga", "P", "Ga", "P", "Ga", "P", "Ga", "P", "As", "Ga", "As", "Ga", "As", "Ga", "As", "Ga", "As", "Ga", "Ga", "P", "Ga", "P", "Ga", "P", "Ga", "P", "Ga", "P", "As", "Ga", "As", "Ga", "As", "Ga", "As", "Ga", "As", "Ga", "Ga", "P", "Ga", "P", "Ga", "P", "Ga", "P", "Ga", "P", "As", "As", "As", "As", "As", "Ga", "Ga", "Ga", "Ga", "Ga", "Ga", "Ga", "Ga", "Ga", "P", "Ga", "P", "P", "P", "P", "Ga", "Ga", "As", "As", "As", "As", "Ga", "As", "Ga", "Ga", "Ga", "Ga", "Ga", "Au", "Ga", "Ga", "Ga", "Ga", "Ga", "Ga", "Ga", "Au", "Au", "Au", "Au", "Au", "Au", "Au", "Au", "Au", "Ga", "Ga", "Ga", "Ga", "Ga", "Ga", "Ga", "Ga", "Ga", "Ga", "Au", "Au", "Au", "Au", "Au", "Au", "Au", "Au", "Au", "Au", "Ga", "Ga", "Ga", "Ga", "Ga", "Ga", "Ga", "Ga", "Ga", "Ga", "Au", "Au", "Au", "Au", "Au", "Au", "Au", "Au", "Au", "Au"], "cartesian_positions_angstrom": [[-8.836, -6.694, -17.267], [-4.224, -1.992, -16.725], [-10.28, -3.533, -16.897], [-4.95, 1.359, -16.68], [-2.389, -5.378, -16.496], [-5.678, -5.696, -16.153], [-7.569, 3.015, -15.855], [-7.83, -3.074, -15.508], [-2.186, -1.162, -15.242], [-6.484, -0.93, -15.753], [-7.153, -7.586, -15.116], [-4.186, -7.783, -15.284], [-5.654, 4.372, -14.821], [-3.661, -3.033, -14.139], [-5.939, 1.496, -14.202], [-10.126, -3.823, -14.273], [-3.21, -5.745, -14.129], [-1.204, -3.684, -14.07], [-1.84, 1.599, -14.194], [-5.92, -4.073, -13.968], [-7.83, -0.25, -13.763], [-0.078, -0.247, -13.976], [-3.879, 0.164, -13.695], [-8.074, -5.197, -13.464], [-5.899, 2.618, -11.908], [-3.862, -6.855, -11.918], [-9.892, -2.932, -11.866], [-5.849, -8.285, -11.938], [-1.898, -2.79, -11.703], [-5.915, -2.879, -11.769], [-7.9, -1.487, -11.714], [-7.801, 4.186, -11.782], [-3.944, -1.391, -11.745], [-7.901, -6.935, -11.734], [-9.826, -4.17, -9.823], [-1.953, 1.452, -9.921], [-5.894, 1.394, -9.849], [-1.958, -4.191, -9.811], [-5.884, -4.196, -9.8], [-3.921, -5.538, -9.864], [-7.861, 5.639, -9.832], [-7.848, 0.04, -9.821], [-3.909, 0.104, -9.8], [-7.869, -5.516, -9.764], [-9.822, -2.825, -7.865], [-5.885, -8.39, -7.893], [-5.904, 2.738, -7.873], [-1.956, -2.825, -7.854], [-5.883, -2.821, -7.858], [-3.923, -6.954, -7.878], [-7.866, 4.183, -7.873], [-7.854, -1.394, -7.854], [-3.914, -1.379, -7.865], [-7.857, -6.967, -7.83], [-7.858, -5.511, -5.884], [-5.896, 1.39, -5.903], [-7.858, 0.045, -5.892], [-9.825, -4.172, -5.898], [-3.93, -5.521, -5.903], [-1.96, 1.393, -5.913], [-3.925, 0.051, -5.893], [-5.891, -4.17, -5.895], [-3.929, -11.079, -5.896], [-1.965, -4.175, -5.896], [-7.861, -6.951, -3.931], [-5.896, 2.732, -3.931], [-7.861, -1.39, -3.931], [-9.826, -2.83, -3.931], [-3.93, -6.951, -3.931], [-5.896, -8.391, -3.931], [-3.93, -1.39, -3.931], [-5.896, -2.83, -3.931], [-7.861, 4.171, -3.931], [-1.965, -2.83, -3.931], [-7.861, -5.512, -1.965], [-5.896, 1.39, -1.965], [-7.861, 0.049, -1.965], [-9.826, -4.171, -1.965], [-3.93, -5.512, -1.965], [-1.965, 1.39, -1.965], [-3.93, 0.049, -1.965], [-5.896, -4.171, -1.965], [-3.93, -11.073, -1.965], [-1.965, -4.171, -1.965], [-7.861, -6.951, 0.0], [-5.896, 2.732, 0.0], [-7.861, -1.39, 0.0], [-9.826, -2.83, 0.0], [-3.93, -6.951, 0.0], [-5.896, -8.391, 0.0], [-3.93, -1.39, 0.0], [-5.896, -2.83, 0.0], [-7.861, 4.171, 0.0], [-1.965, -2.83, 0.0], [-7.861, -5.512, 1.965], [-5.896, 1.39, 1.965], [-7.861, 0.049, 1.965], [-9.826, -4.171, 1.965], [-3.93, -5.512, 1.965], [-1.965, 1.39, 1.965], [-3.93, 0.049, 1.965], [-5.896, -4.171, 1.965], [-3.93, -11.073, 1.965], [-1.965, -4.171, 1.965], [-7.861, -6.951, 3.931], [-5.896, 2.732, 3.931], [-7.861, -1.39, 3.931], [-9.826, -2.83, 3.931], [-3.93, -6.951, 3.931], [-5.896, -8.391, 3.931], [-3.93, -1.39, 3.931], [-5.896, -2.83, 3.931], [-7.861, 4.171, 3.931], [-1.965, -2.83, 3.931], [-7.87, -5.524, 5.903], [-5.898, 1.388, 5.908], [-7.858, 0.038, 5.903], [-9.83, -4.171, 5.899], [-3.936, -5.52, 5.899], [-1.973, 1.375, 5.875], [-3.941, 0.035, 5.902], [-5.901, -4.183, 5.89], [-3.928, -11.083, 5.902], [-1.964, -4.182, 5.875], [-7.852, -1.412, 7.871], [-7.872, -6.946, 7.885], [-3.934, -1.403, 7.872], [-3.956, -6.954, 7.876], [-7.853, 4.169, 7.879], [-1.96, -2.827, 7.816], [-5.911, -8.397, 7.82], [-9.844, -2.811, 7.855], [-5.892, -2.839, 7.847], [-5.892, 2.725, 7.884], [-7.922, -5.453, 9.824], [-3.971, -5.499, 9.842], [-7.814, 0.025, 9.837], [-3.94, 0.032, 9.851], [-1.944, -4.262, 9.704], [-7.859, 5.598, 9.862], [-1.982, 1.361, 9.756], [-5.93, -4.165, 9.825], [-9.864, -4.114, 9.845], [-5.889, 1.392, 9.873], [-5.951, -8.346, 11.62], [-1.919, -2.935, 11.596], [-7.91, -6.886, 11.771], [-3.887, -1.54, 11.727], [-3.978, -6.94, 11.82], [-7.85, 4.1, 11.806], [-9.819, -2.776, 11.826], [-7.825, -1.341, 11.856], [-5.917, -2.911, 11.833], [-5.814, 2.623, 11.946], [-2.553, 1.662, 13.704], [-0.734, -0.257, 13.814], [-8.31, -6.005, 14.035], [-5.153, 1.232, 13.994], [-3.373, -0.801, 14.009], [-2.12, -3.829, 13.871], [-7.279, -0.413, 14.099], [-9.657, -3.725, 14.132], [-4.416, -6.678, 14.238], [-5.933, -3.601, 14.228], [-6.917, 2.504, 15.232], [-4.196, -9.059, 15.056], [-6.479, -5.67, 15.668], [-5.325, -1.361, 15.58], [-10.538, -6.003, 15.498], [-3.817, -4.633, 15.554], [-1.435, -1.894, 15.716], [-7.963, -2.568, 15.768], [-8.771, 0.685, 15.843], [-6.959, -8.455, 16.041], [-2.433, -6.952, 16.398], [-4.495, 0.709, 16.841], [-3.569, -2.562, 17.045], [-5.1, 3.765, 17.121], [-9.343, -4.338, 17.065], [-4.957, -4.993, 17.867], [-6.576, -1.599, 17.884], [-4.714, -8.584, 17.526], [-6.975, 1.71, 17.876], [-8.387, 5.161, 17.691], [-6.641, -6.893, 18.58], [-7.314, -4.003, 18.637], [-2.567, 1.057, 18.657], [-8.671, -0.088, 18.586], [-1.474, -2.657, 18.712], [-6.556, 3.837, 19.374], [-10.84, -4.338, 19.185], [-5.277, 0.169, 19.39], [-3.473, -6.847, 18.913], [-4.68, -2.878, 19.45], [-8.559, -5.71, 20.154], [-9.035, -2.371, 19.811], [-4.175, 2.579, 20.068], [-2.723, -4.594, 20.114], [-2.966, -1.004, 20.169], [-5.336, -6.809, 21.02], [-6.608, -3.377, 21.218], [-1.39, 1.379, 21.015], [-7.331, -0.031, 20.88], [-8.493, 3.246, 21.236], [-4.385, -4.585, 22.16], [-4.787, -1.546, 22.053], [-3.24, -8.314, 21.543], [-6.068, 2.072, 21.753], [-11.055, -5.747, 21.869], [-7.284, -5.631, 22.451], [-8.332, -1.801, 22.364], [-7.056, -8.432, 22.474], [-9.157, 1.097, 22.424], [-2.149, -0.497, 22.679]]}, "structure_relaxed_in_r2scan": {"lattice_angstrom": [[-7.861, 5.561, 0.0], [-3.93, -11.122, 0.0], [-0.522, 2.603, 40.261]], "species": ["Ga", "Ga", "Ga", "Ga", "Ga", "Au", "Ga", "Ga", "Au", "Au", "Ga", "Ga", "Au", "Ga", "Au", "Au", "Au", "Au", "Au", "Au", "Ga", "Ga", "Ga", "Ga", "Ga", "As", "Ga", "Ga", "Ga", "Ga", "As", "As", "As", "As", "P", "P", "P", "P", "P", "Ga", "Ga", "Ga", "Ga", "Ga", "Ga", "Ga", "Ga", "Ga", "Ga", "As", "As", "As", "As", "As", "Ga", "P", "Ga", "P", "Ga", "P", "Ga", "P", "Ga", "P", "As", "Ga", "As", "Ga", "As", "Ga", "As", "Ga", "As", "Ga", "Ga", "P", "Ga", "P", "Ga", "P", "Ga", "P", "Ga", "P", "As", "Ga", "As", "Ga", "As", "Ga", "As", "Ga", "As", "Ga", "Ga", "P", "Ga", "P", "Ga", "P", "Ga", "P", "Ga", "P", "As", "Ga", "As", "Ga", "As", "Ga", "As", "Ga", "As", "Ga", "Ga", "P", "Ga", "P", "Ga", "P", "Ga", "P", "Ga", "P", "As", "As", "As", "As", "As", "Ga", "Ga", "Ga", "Ga", "Ga", "Ga", "Ga", "Ga", "Ga", "P", "Ga", "P", "P", "P", "P", "Ga", "Ga", "As", "As", "As", "As", "Ga", "As", "Ga", "Ga", "Ga", "Ga", "Ga", "Au", "Ga", "Ga", "Ga", "Ga", "Ga", "Ga", "Ga", "Au", "Au", "Au", "Au", "Au", "Au", "Au", "Au", "Au", "Ga", "Ga", "Ga", "Ga", "Ga", "Ga", "Ga", "Ga", "Ga", "Ga", "Au", "Au", "Au", "Au", "Au", "Au", "Au", "Au", "Au", "Au", "Ga", "Ga", "Ga", "Ga", "Ga", "Ga", "Ga", "Ga", "Ga", "Ga", "Au", "Au", "Au", "Au", "Au", "Au", "Au", "Au", "Au", "Au"], "cartesian_positions_angstrom": [[-8.833, -6.721, -17.268], [-4.226, -2.028, -16.749], [-10.242, -3.545, -16.898], [-4.863, 1.318, -16.568], [-2.356, -5.418, -16.518], [-5.62, -5.696, -16.188], [-7.603, 2.923, -15.884], [-7.855, -3.126, -15.49], [-2.184, -1.182, -15.276], [-6.491, -1.005, -15.738], [-7.069, -7.56, -15.103], [-4.132, -7.714, -15.24], [-5.639, 4.267, -14.832], [-3.641, -3.037, -14.143], [-6.022, 1.431, -14.167], [-10.183, -3.861, -14.268], [-3.079, -5.747, -14.083], [-1.15, -3.656, -13.946], [-1.756, 1.6, -14.129], [-5.898, -4.102, -13.978], [-7.92, -0.344, -13.789], [-0.059, -0.335, -13.996], [-3.859, 0.22, -13.696], [-8.09, -5.207, -13.512], [-5.935, 2.618, -11.899], [-3.86, -6.85, -11.893], [-9.926, -2.966, -11.857], [-5.873, -8.242, -11.9], [-1.947, -2.757, -11.657], [-5.913, -2.881, -11.784], [-7.925, -1.522, -11.707], [-7.83, 4.195, -11.758], [-3.966, -1.352, -11.759], [-7.936, -6.916, -11.73], [-9.837, -4.164, -9.799], [-1.964, 1.47, -9.905], [-5.909, 1.396, -9.84], [-1.973, -4.185, -9.791], [-5.888, -4.183, -9.8], [-3.932, -5.524, -9.854], [-7.876, 5.666, -9.82], [-7.864, 0.044, -9.832], [-3.918, 0.119, -9.795], [-7.878, -5.493, -9.758], [-9.83, -2.816, -7.852], [-5.892, -8.377, -7.88], [-5.918, 2.744, -7.874], [-1.968, -2.824, -7.841], [-5.892, -2.815, -7.858], [-3.931, -6.943, -7.871], [-7.881, 4.189, -7.873], [-7.861, -1.386, -7.858], [-3.924, -1.374, -7.865], [-7.868, -6.96, -7.833], [-7.862, -5.505, -5.884], [-5.901, 1.398, -5.902], [-7.859, 0.051, -5.893], [-9.829, -4.168, -5.892], [-3.934, -5.514, -5.899], [-1.964, 1.396, -5.908], [-3.931, 0.058, -5.894], [-5.894, -4.165, -5.895], [-3.933, -11.072, -5.896], [-1.968, -4.174, -5.888], [-7.861, -6.951, -3.931], [-5.896, 2.732, -3.931], [-7.861, -1.39, -3.931], [-9.826, -2.83, -3.931], [-3.93, -6.951, -3.931], [-5.896, -8.391, -3.931], [-3.93, -1.39, -3.931], [-5.896, -2.83, -3.931], [-7.861, 4.171, -3.931], [-1.965, -2.83, -3.931], [-7.861, -5.512, -1.965], [-5.896, 1.39, -1.965], [-7.861, 0.049, -1.965], [-9.826, -4.171, -1.965], [-3.93, -5.512, -1.965], [-1.965, 1.39, -1.965], [-3.93, 0.049, -1.965], [-5.896, -4.171, -1.965], [-3.93, -11.073, -1.965], [-1.965, -4.171, -1.965], [-7.861, -6.951, 0.0], [-5.896, 2.732, 0.0], [-7.861, -1.39, 0.0], [-9.826, -2.83, 0.0], [-3.93, -6.951, 0.0], [-5.896, -8.391, 0.0], [-3.93, -1.39, 0.0], [-5.896, -2.83, 0.0], [-7.861, 4.171, 0.0], [-1.965, -2.83, 0.0], [-7.861, -5.512, 1.965], [-5.896, 1.39, 1.965], [-7.861, 0.049, 1.965], [-9.826, -4.171, 1.965], [-3.93, -5.512, 1.965], [-1.965, 1.39, 1.965], [-3.93, 0.049, 1.965], [-5.896, -4.171, 1.965], [-3.93, -11.073, 1.965], [-1.965, -4.171, 1.965], [-7.861, -6.951, 3.931], [-5.896, 2.732, 3.931], [-7.861, -1.39, 3.931], [-9.826, -2.83, 3.931], [-3.93, -6.951, 3.931], [-5.896, -8.391, 3.931], [-3.93, -1.39, 3.931], [-5.896, -2.83, 3.931], [-7.861, 4.171, 3.931], [-1.965, -2.83, 3.931], [-7.866, -5.513, 5.895], [-5.896, 1.394, 5.904], [-7.856, 0.049, 5.897], [-9.827, -4.163, 5.898], [-3.934, -5.511, 5.892], [-1.97, 1.38, 5.876], [-3.938, 0.045, 5.899], [-5.898, -4.176, 5.887], [-3.925, -11.074, 5.899], [-1.963, -4.175, 5.872], [-7.848, -1.399, 7.858], [-7.865, -6.944, 7.864], [-3.934, -1.392, 7.867], [-3.955, -6.944, 7.86], [-7.849, 4.185, 7.877], [-1.956, -2.811, 7.808], [-5.907, -8.398, 7.826], [-9.84, -2.797, 7.849], [-5.892, -2.831, 7.843], [-5.89, 2.738, 7.876], [-7.913, -5.446, 9.789], [-3.958, -5.463, 9.8], [-7.81, 0.054, 9.808], [-3.932, 0.029, 9.857], [-1.936, -4.236, 9.685], [-7.852, 5.626, 9.856], [-1.982, 1.37, 9.769], [-5.928, -4.155, 9.814], [-9.847, -4.105, 9.826], [-5.876, 1.399, 9.856], [-5.956, -8.36, 11.66], [-1.9, -2.94, 11.6], [-7.915, -6.881, 11.737], [-3.89, -1.551, 11.733], [-3.971, -6.944, 11.733], [-7.852, 4.138, 11.807], [-9.792, -2.758, 11.794], [-7.814, -1.291, 11.836], [-5.937, -2.901, 11.826], [-5.842, 2.664, 11.9], [-2.53, 1.666, 13.753], [-0.693, -0.2, 13.837], [-8.274, -5.834, 13.902], [-5.189, 1.231, 13.927], [-3.373, -0.765, 14.007], [-2.134, -3.815, 13.87], [-7.271, -0.36, 14.068], [-9.647, -3.684, 14.118], [-4.293, -6.606, 14.119], [-6.069, -3.599, 14.231], [-6.907, 2.571, 15.236], [-4.154, -8.967, 15.07], [-6.432, -5.833, 15.558], [-5.319, -1.379, 15.601], [-10.497, -5.949, 15.529], [-3.898, -4.551, 15.495], [-1.518, -1.859, 15.678], [-8.046, -2.39, 15.738], [-8.72, 0.741, 15.876], [-6.921, -8.515, 16.104], [-2.524, -6.826, 16.412], [-4.517, 0.72, 16.854], [-3.586, -2.612, 17.119], [-5.033, 3.783, 17.125], [-9.232, -4.302, 17.064], [-5.026, -5.053, 17.82], [-6.589, -1.684, 17.919], [-4.704, -8.616, 17.547], [-6.933, 1.648, 17.827], [-8.369, 5.11, 17.702], [-6.664, -6.983, 18.697], [-7.311, -4.075, 18.766], [-2.528, 1.003, 18.705], [-8.637, -0.128, 18.672], [-1.452, -2.738, 18.669], [-6.587, 3.779, 19.323], [-10.837, -4.329, 19.18], [-5.247, 0.095, 19.363], [-3.489, -6.848, 18.921], [-4.692, -2.968, 19.498], [-8.669, -5.729, 20.231], [-9.026, -2.394, 19.873], [-4.266, 2.496, 20.082], [-2.718, -4.617, 20.165], [-2.956, -1.081, 20.178], [-5.374, -6.822, 21.094], [-6.598, -3.478, 21.318], [-1.332, 1.346, 21.056], [-7.165, -0.073, 21.012], [-8.534, 3.25, 21.224], [-4.369, -4.613, 22.239], [-4.838, -1.523, 22.056], [-3.233, -8.274, 21.585], [-6.16, 2.181, 21.876], [-10.987, -5.796, 21.933], [-7.339, -5.724, 22.55], [-8.317, -1.831, 22.436], [-7.081, -8.542, 22.467], [-9.122, 1.069, 22.425], [-2.155, -0.538, 22.678]]}}], "notes_on_the_results": {"notes": ["the search could add or remove atoms at the chemical potentials given, as if from a reservoir, and the interface energy includes what that gained; had the two crystals been their only source, with pure elements left over or the alloy's proportions shifted, the same cells would give 0.86 J/m², or less if those elements reacted in turn"]}, "run_times": ["structure search with the learned potential PET-MAD, 3 runs (213 to 214 atoms): 708 to 1,190 s each on 16 vCPUs (AMD EPYC, Intel Xeon).", "r²SCAN relaxation in our DFT code, 3 runs (213 to 214 atoms): 282 to 548 s each on 60 vCPUs (AMD EPYC, Intel Xeon).", "r²SCAN single point in our DFT code (213 atoms): 540 s on 60 vCPUs (AMD EPYC).", "r²SCAN single point in our DFT code, 2 runs (213 to 214 atoms): 230 to 391 s each on 60 vCPUs (AMD EPYC, Intel Xeon)."]}